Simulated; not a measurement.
{"material": "In₀.₂₅Al₀.₇₅N/In₀.₀₆₂₅Ga₀.₉₃₇₅N on GaN(0001)", "family": "junctions of wurtzite nitrides and oxides", "design": {"substrate": "GaN", "face": "0001", "first": "In0.25Al0.75N", "second": "In0.0625Ga0.9375N"}, "junction": "In₀.₂₅Al₀.₇₅N/In₀.₀₆₂₅Ga₀.₉₃₇₅N on GaN(0001)", "substrate": "GaN", "face": "0001", "method": "VASP 6.6.1, with our DFT code for larger cells. Each layer is strained to the substrate's lattice and relaxed in r²SCAN+rVV10. Its band edges are HSE06's, plus the shift that spin–orbit coupling gives the valence edge in r²SCAN. A superlattice of the two, relaxed in r²SCAN, lines them up. An alloy's conduction edge is the centre of its lowest unfolded valley. For the first layer, our DFT code then relaxed the small cell and several random ones of 256 atoms in r²SCAN+rVV10, under the same strain, and calculated their levels in HSE06. The random cells' mean edges take the place of the small cell's. They are lined up with that cell by the mean potential at their atoms. The two programs' energies are matched at the small cell's highest filled and lowest empty levels, and our DFT code's unfolded weights are scaled to match VASP's in the small cell. The superlattice, the spin–orbit shift and the structures that are shown are the small cell's.", "check_against_measurements": {"summary": "Against ten measured wurtzite junctions, all with GaN or ZnO as one side, changes in the barrier for holes were worse than predicting none. That comes from ScAlN on GaN, which missed a second-hand value (Jin et al., 2020, as quoted by Lonergan et al., 2026) by 0.79 eV. Our DFT code gives the same barrier within 0.01, and the cause is unchecked. Scandium was left out of these rules after that was seen. The other nine missed by 0.07 on average, where their measured barriers average only 0.11 and none is over 0.25, so they miss the bar too. Of four barriers for electrons, two came out at about half the measured value, and one at over twice it. Larger barriers are unchecked, and the gaps weren't scored.", "properties": {"barrier for electrons": {"bar": "missed, with only four measured junctions against the six needed, which were 0.18 eV off on barriers that average 0.33", "least_change_taken_as_resolved": "0.35 eV"}, "barrier for holes": {"bar": "missed, with an error in a change of 0.25 eV, or 0.09 without one junction with scandium, where predicting no change has 0.17 and the bar is half of that", "least_change_taken_as_resolved": "0.35 eV"}}, "failed": {"barrier for holes, counting one junction with scandium, which was then left out of the family": "an error in a change of 0.25 eV, against a bar of 0.09 and 0.17 for predicting no change"}}, "limits": "The atoms are at rest and the interfaces abrupt. Each layer is taken as coherent and uniform, whether or not it could be grown so. This method's gaps are mostly too small, by up to about 0.3 eV in cubic III–V compounds, 0.5 in cubic II–VI ones and 0.9 in ZnO, so it can close a narrow gap that is really open. On this polar face the layers' polarisation gives them fields. The barriers are the steps at the interfaces, without those. In the first layer, the small cell lines indium up in a chain, which tends to lift and split its top valence levels. That is why the edges are from larger cells. The splitting and the structures that are shown, the superlattice's too, have the chain, and aren't the random alloy's. The random cells' standard errors are only from the scatter between them, and their edges aren't known to have converged with their size. In the first layer, the highest level of some random cells is a tail state with little of Γ's weight, and their band itself lies lower. The alloy of the second layer has only its small cell. An alloy's small cell can split its top valence bands without any strain, which lifts its valence edge. The small cell also mixes the valleys, so the conduction edge can lie 0.3 eV or more above the cell's lowest level, and is then uncertain by about 0.1. The line-up is the mean over two cuts of the alloy's cell, of which the first is shown. The check against measurements was made without the larger cells, so it doesn't test that step.", "definition": "A barrier is the step in energy that a carrier meets in passing from the first layer into the second, as the mean of the superlattice's two interfaces. For electrons it is the second layer's conduction edge less the first's, and for holes the first layer's valence edge less the second's.", "barriers_eV": {"HSE06": {"electrons": -0.198, "holes": -0.395}, "HSE06 with spin–orbit coupling": {"electrons": -0.198, "holes": -0.399}}, "alignment_as_calculated": "of type I, with both carriers in the second layer, though its smaller barrier is near enough to zero for the method's error to change the type", "fields_along_0001_in_the_superlattices_layers_MV_per_cm": [1.5, -1.2], "first_layer": {"material": "In0.25Al0.75N", "cell": "one special quasirandom structure of 32 atoms, and 12 random cells of 256 for its edges", "unstrained_a_by_Vegards_law_A": 3.212, "mean_strain_in_plane_percent": -0.93, "strain_along_growth_axis_percent": 0.93, "mean_tensile_stress_in_plane_GPa": -3.3, "mean_bond_lengths_A": {"Al–N": 1.905, "In–N": 2.1}, "band_gap_eV": {"HSE06": 3.557, "HSE06 with spin–orbit coupling": 3.56}, "standard_errors_of_the_random_cells_mean_eV": {"valence_edge": 0.025, "conduction_edge": 0.009, "gap": 0.03}, "small_cells_HSE06_valleys_above_its_own_conduction_edge_eV": {"Γ": [0.0], "U": [1.8, 1.79, 1.79], "K": [2.21], "M": [2.65, 2.62, 2.6]}, "small_cells_r2SCAN_splitting_of_top_two_valence_bands_by_strain_and_its_low_symmetry_eV": 0.212, "small_cells_own_highest_level_above_the_valence_edge_eV": 0.071, "structure_before_relaxing": {"cell_A": [[6.364, 0.0, 0.0], [-3.182, 5.511, 0.0], [0.0, 0.0, 10.37]], "symbols": ["In", "N", "Al", "N", "Al", "N", "Al", "N", "Al", "N", "In", "N", "Al", "N", "Al", "N", "Al", "N", "Al", "N", "In", "N", "Al", "N", "Al", "N", "Al", "N", "In", "N", "Al", "N"], "positions_A": [[0.0, 1.837, 1.296], [0.0, 1.837, 3.241], [1.591, 0.919, 3.889], [1.591, 0.919, 0.648], [0.0, 1.837, 6.481], [0.0, 1.837, 8.426], [1.591, 0.919, 9.074], [1.591, 0.919, 5.833], [-1.591, 4.593, 1.296], [-1.591, 4.593, 3.241], [0.0, 3.674, 3.889], [0.0, 3.674, 0.648], [-1.591, 4.593, 6.481], [-1.591, 4.593, 8.426], [0.0, 3.674, 9.074], [0.0, 3.674, 5.833], [3.182, 1.837, 1.296], [3.182, 1.837, 3.241], [4.773, 0.919, 3.889], [4.773, 0.919, 0.648], [3.182, 1.837, 6.481], [3.182, 1.837, 8.426], [4.773, 0.919, 9.074], [4.773, 0.919, 5.833], [1.591, 4.593, 1.296], [1.591, 4.593, 3.241], [3.182, 3.674, 3.889], [3.182, 3.674, 0.648], [1.591, 4.593, 6.481], [1.591, 4.593, 8.426], [3.182, 3.674, 9.074], [3.182, 3.674, 5.833]]}, "structure_after_relaxing": {"cell_A": [[6.364, 0.0, 0.0], [-3.182, 5.511, 0.0], [0.0, 0.0, 10.408]], "symbols": ["In", "N", "Al", "N", "Al", "N", "Al", "N", "Al", "N", "In", "N", "Al", "N", "Al", "N", "Al", "N", "Al", "N", "In", "N", "Al", "N", "Al", "N", "Al", "N", "In", "N", "Al", "N"], "positions_A": [[0.014, 1.835, 1.274], [0.015, 1.711, 3.361], [1.579, 0.891, 3.894], [1.717, 0.845, 0.571], [-0.004, 1.798, 6.531], [-0.014, 1.81, 8.501], [1.592, 0.897, 9.108], [1.482, 0.834, 5.826], [-1.594, 4.614, 1.245], [-1.696, 4.683, 3.125], [-0.018, 3.708, 3.943], [-0.018, 3.819, 0.591], [-1.616, 4.593, 6.532], [-1.632, 4.587, 8.469], [-0.03, 3.68, 9.098], [-0.114, 3.601, 6.071], [3.171, 1.817, 1.283], [3.17, 1.826, 3.239], [4.784, 0.911, 3.844], [4.645, 0.863, 0.628], [3.193, 1.857, 6.5], [3.18, 1.849, 8.637], [4.755, 0.915, 9.172], [4.905, 0.982, 5.718], [1.582, 4.607, 1.238], [1.694, 4.664, 3.147], [3.198, 3.702, 3.767], [3.186, 3.665, 0.696], [1.656, 4.598, 6.568], [1.603, 4.586, 8.69], [3.189, 3.671, 9.203], [3.339, 3.761, 5.649]]}}, "second_layer": {"material": "In0.0625Ga0.9375N", "cell": "one special quasirandom structure of 32 atoms", "unstrained_a_by_Vegards_law_A": 3.204, "mean_strain_in_plane_percent": -0.69, "strain_along_growth_axis_percent": 0.42, "mean_tensile_stress_in_plane_GPa": -3.1, "mean_bond_lengths_A": {"Ga–N": 1.945, "In–N": 2.089}, "band_gap_eV": {"HSE06": 2.964, "HSE06 with spin–orbit coupling": 2.962}, "HSE06_valleys_above_conduction_edge_eV": {"Γ": [0.0], "U": [2.26, 2.26, 2.26], "K": [3.16], "M": [3.35, 3.35, 3.35]}, "r2SCAN_splitting_of_top_two_valence_bands_by_strain_and_the_cells_low_symmetry_eV": 0.008, "structure_before_relaxing": {"cell_A": [[6.364, 0.0, 0.0], [-3.182, 5.511, 0.0], [0.0, 0.0, 10.471]], "symbols": ["In", "N", "Ga", "N", "Ga", "N", "Ga", "N", "Ga", "N", "Ga", "N", "Ga", "N", "Ga", "N", "Ga", "N", "Ga", "N", "Ga", "N", "Ga", "N", "Ga", "N", "Ga", "N", "Ga", "N", "Ga", "N"], "positions_A": [[0.0, 1.837, 1.309], [0.0, 1.837, 3.272], [1.591, 0.919, 3.927], [1.591, 0.919, 0.654], [0.0, 1.837, 6.544], [0.0, 1.837, 8.508], [1.591, 0.919, 9.162], [1.591, 0.919, 5.89], [-1.591, 4.593, 1.309], [-1.591, 4.593, 3.272], [0.0, 3.674, 3.927], [0.0, 3.674, 0.654], [-1.591, 4.593, 6.544], [-1.591, 4.593, 8.508], [0.0, 3.674, 9.162], [0.0, 3.674, 5.89], [3.182, 1.837, 1.309], [3.182, 1.837, 3.272], [4.773, 0.919, 3.927], [4.773, 0.919, 0.654], [3.182, 1.837, 6.544], [3.182, 1.837, 8.508], [4.773, 0.919, 9.162], [4.773, 0.919, 5.89], [1.591, 4.593, 1.309], [1.591, 4.593, 3.272], [3.182, 3.674, 3.927], [3.182, 3.674, 0.654], [1.591, 4.593, 6.544], [1.591, 4.593, 8.508], [3.182, 3.674, 9.162], [3.182, 3.674, 5.89]]}, "structure_after_relaxing": {"cell_A": [[6.364, 0.0, 0.0], [-3.182, 5.511, 0.0], [0.0, 0.0, 10.472]], "symbols": ["In", "N", "Ga", "N", "Ga", "N", "Ga", "N", "Ga", "N", "Ga", "N", "Ga", "N", "Ga", "N", "Ga", "N", "Ga", "N", "Ga", "N", "Ga", "N", "Ga", "N", "Ga", "N", "Ga", "N", "Ga", "N"], "positions_A": [[0.0, 1.837, 1.336], [-0.0, 1.837, 3.447], [1.608, 0.909, 3.969], [1.684, 0.865, 0.591], [0.0, 1.837, 6.544], [0.0, 1.837, 8.511], [1.604, 0.911, 9.129], [1.599, 0.914, 5.917], [-1.582, 4.598, 1.297], [-1.587, 4.595, 3.269], [-0.0, 3.694, 3.969], [0.0, 3.781, 0.591], [-1.599, 4.588, 6.548], [-1.602, 4.587, 8.492], [-0.0, 3.69, 9.129], [0.0, 3.684, 5.917], [3.182, 1.827, 1.297], [3.182, 1.832, 3.269], [4.756, 0.909, 3.969], [4.68, 0.865, 0.591], [3.182, 1.846, 6.548], [3.182, 1.85, 8.492], [4.76, 0.911, 9.129], [4.765, 0.914, 5.917], [1.582, 4.598, 1.297], [1.587, 4.595, 3.269], [3.182, 3.674, 3.913], [3.182, 3.674, 0.661], [1.599, 4.588, 6.548], [1.602, 4.587, 8.492], [3.182, 3.674, 9.166], [3.182, 3.674, 5.872]]}}, "superlattice_before_relaxing": {"cell_A": [[6.364, 0.0, 0.0], [-3.182, 5.511, 0.0], [0.0, 0.0, 31.32]], "symbols": ["In", "N", "Al", "N", "Al", "N", "Al", "N", "Al", "N", "In", "N", "Al", "N", "Al", "N", "Al", "N", "Al", "N", "In", "N", "Al", "N", "Al", "N", "Al", "N", "In", "N", "Al", "N", "In", "N", "Al", "N", "Al", "N", "In", "N", "Al", "N", "Al", "N", "Al", "N", "Al", "N", "In", "N", "Ga", "N", "Ga", "N", "Ga", "N", "Ga", "N", "Ga", "N", "Ga", "N", "Ga", "N", "Ga", "N", "Ga", "N", "Ga", "N", "Ga", "N", "Ga", "N", "Ga", "N", "Ga", "N", "Ga", "N", "In", "N", "Ga", "N", "Ga", "N", "Ga", "N", "Ga", "N", "Ga", "N", "Ga", "N", "Ga", "N"], "positions_A": [[0.014, 1.835, 1.274], [0.015, 1.711, 3.361], [1.579, 0.891, 3.894], [1.717, 0.845, 0.571], [-0.004, 1.798, 6.531], [-0.014, 1.81, 8.501], [1.592, 0.897, 9.108], [1.482, 0.834, 5.826], [-1.594, 4.614, 1.245], [-1.696, 4.683, 3.125], [-0.018, 3.708, 3.943], [-0.018, 3.819, 0.591], [-1.616, 4.593, 6.532], [-1.632, 4.587, 8.469], [-0.03, 3.68, 9.098], [-0.114, 3.601, 6.071], [3.171, 1.817, 1.283], [3.17, 1.826, 3.239], [4.784, 0.911, 3.844], [4.645, 0.863, 0.628], [3.193, 1.857, 6.5], [3.18, 1.849, 8.637], [4.755, 0.915, 9.172], [4.905, 0.982, 5.718], [1.582, 4.607, 1.238], [1.694, 4.664, 3.147], [3.198, 3.702, 3.767], [3.186, 3.665, 0.696], [1.656, 4.598, 6.568], [1.603, 4.586, 8.69], [3.189, 3.671, 9.203], [3.339, 3.761, 5.649], [0.014, 1.835, 11.682], [0.015, 1.711, 13.769], [1.579, 0.891, 14.302], [1.717, 0.845, 10.98], [-1.594, 4.614, 11.653], [-1.696, 4.683, 13.533], [-0.018, 3.708, 14.351], [-0.018, 3.819, 10.999], [3.171, 1.817, 11.691], [3.17, 1.826, 13.647], [4.784, 0.911, 14.252], [4.645, 0.863, 11.036], [1.582, 4.607, 11.646], [1.694, 4.664, 13.555], [3.198, 3.702, 14.175], [3.186, 3.665, 11.104], [0.0, 1.837, 16.948], [0.0, 1.837, 19.059], [1.608, 0.909, 19.581], [1.684, 0.865, 16.203], [0.0, 1.837, 22.156], [0.0, 1.837, 24.123], [1.604, 0.911, 24.741], [1.599, 0.914, 21.529], [-1.582, 4.598, 16.909], [-1.587, 4.595, 18.881], [-0.0, 3.694, 19.581], [0.0, 3.781, 16.203], [-1.599, 4.588, 22.16], [-1.602, 4.587, 24.104], [-0.0, 3.69, 24.741], [0.0, 3.684, 21.529], [3.182, 1.827, 16.909], [3.182, 1.832, 18.881], [4.756, 0.909, 19.581], [4.68, 0.865, 16.203], [3.182, 1.846, 22.16], [3.182, 1.85, 24.104], [4.76, 0.911, 24.741], [4.765, 0.914, 21.529], [1.582, 4.598, 16.909], [1.587, 4.595, 18.881], [3.182, 3.674, 19.525], [3.182, 3.674, 16.273], [1.599, 4.588, 22.16], [1.602, 4.587, 24.104], [3.182, 3.674, 24.778], [3.182, 3.674, 21.484], [0.0, 1.837, 27.42], [0.0, 1.837, 29.531], [1.608, 0.909, 30.053], [1.684, 0.865, 26.675], [-1.582, 4.598, 27.382], [-1.587, 4.595, 29.353], [-0.0, 3.694, 30.053], [0.0, 3.781, 26.675], [3.182, 1.827, 27.382], [3.182, 1.832, 29.353], [4.756, 0.909, 30.053], [4.68, 0.865, 26.675], [1.582, 4.598, 27.382], [1.587, 4.595, 29.353], [3.182, 3.674, 29.998], [3.182, 3.674, 26.745]]}, "superlattice_after_relaxing": {"cell_A": [[6.364, 0.0, 0.0], [-3.182, 5.511, 0.0], [0.0, 0.0, 31.32]], "symbols": ["In", "N", "Al", "N", "Al", "N", "Al", "N", "Al", "N", "In", "N", "Al", "N", "Al", "N", "Al", "N", "Al", "N", "In", "N", "Al", "N", "Al", "N", "Al", "N", "In", "N", "Al", "N", "In", "N", "Al", "N", "Al", "N", "In", "N", "Al", "N", "Al", "N", "Al", "N", "Al", "N", "In", "N", "Ga", "N", "Ga", "N", "Ga", "N", "Ga", "N", "Ga", "N", "Ga", "N", "Ga", "N", "Ga", "N", "Ga", "N", "Ga", "N", "Ga", "N", "Ga", "N", "Ga", "N", "Ga", "N", "Ga", "N", "In", "N", "Ga", "N", "Ga", "N", "Ga", "N", "Ga", "N", "Ga", "N", "Ga", "N", "Ga", "N"], "positions_A": [[0.02, 1.844, 1.249], [0.025, 1.72, 3.351], [1.585, 0.902, 3.9], [1.754, 0.862, 0.625], [0.003, 1.803, 6.541], [-0.014, 1.808, 8.507], [1.586, 0.893, 9.122], [1.485, 0.838, 5.831], [-1.583, 4.629, 1.265], [-1.691, 4.689, 3.142], [-0.008, 3.712, 3.946], [0.014, 3.856, 0.665], [-1.609, 4.597, 6.544], [-1.631, 4.585, 8.477], [-0.033, 3.673, 9.112], [-0.11, 3.604, 6.073], [3.19, 1.838, 1.313], [3.186, 1.841, 3.259], [4.801, 0.926, 3.861], [4.639, 0.861, 0.645], [3.197, 1.856, 6.513], [3.176, 1.842, 8.646], [4.755, 0.912, 9.177], [4.913, 0.989, 5.731], [1.609, 4.624, 1.285], [1.715, 4.676, 3.179], [3.212, 3.711, 3.8], [3.192, 3.681, 0.69], [1.655, 4.604, 6.578], [1.598, 4.582, 8.698], [3.188, 3.667, 9.201], [3.344, 3.763, 5.675], [-0.002, 1.818, 11.72], [-0.012, 1.684, 13.827], [1.605, 0.88, 14.268], [1.702, 0.836, 10.996], [-1.612, 4.597, 11.66], [-1.731, 4.657, 13.544], [-0.012, 3.721, 14.309], [-0.028, 3.801, 11.014], [3.167, 1.816, 11.677], [3.164, 1.828, 13.614], [4.732, 0.877, 14.255], [4.64, 0.855, 11.034], [1.583, 4.596, 11.634], [1.702, 4.651, 13.528], [3.167, 3.676, 14.212], [3.181, 3.657, 11.088], [-0.014, 1.751, 16.921], [-0.007, 1.824, 19.042], [1.601, 0.912, 19.574], [1.693, 0.821, 16.145], [-0.003, 1.842, 22.14], [0.001, 1.844, 24.11], [1.602, 0.918, 24.73], [1.598, 0.918, 21.522], [-1.62, 4.581, 16.931], [-1.613, 4.598, 18.895], [-0.007, 3.688, 19.543], [-0.011, 3.75, 16.402], [-1.597, 4.59, 22.145], [-1.598, 4.594, 24.094], [0.001, 3.694, 24.73], [-0.003, 3.684, 21.504], [3.171, 1.812, 16.864], [3.175, 1.831, 18.853], [4.749, 0.912, 19.575], [4.647, 0.82, 16.136], [3.179, 1.846, 22.157], [3.182, 1.853, 24.101], [4.764, 0.918, 24.728], [4.76, 0.918, 21.523], [1.6, 4.581, 16.93], [1.598, 4.598, 18.894], [3.175, 3.664, 19.536], [3.171, 3.658, 16.167], [1.591, 4.59, 22.145], [1.599, 4.594, 24.093], [3.183, 3.683, 24.755], [3.179, 3.672, 21.49], [0.003, 1.848, 27.437], [0.007, 1.856, 29.569], [1.645, 0.916, 30.019], [1.68, 0.879, 26.669], [-1.582, 4.606, 27.36], [-1.589, 4.604, 29.331], [0.009, 3.739, 30.039], [0.004, 3.786, 26.67], [3.187, 1.845, 27.351], [3.192, 1.862, 29.316], [4.736, 0.915, 30.03], [4.691, 0.878, 26.667], [1.591, 4.607, 27.36], [1.605, 4.606, 29.332], [3.189, 3.685, 30.013], [3.185, 3.688, 26.72]]}, "run_times": ["r²SCAN+rVV10 relaxation of the 32-atom cell in our DFT code (32 atoms): 13 s on 16 vCPUs (AMD EPYC).", "HSE06 levels of the 32-atom cell in our DFT code (32 atoms): 23 s on 16 vCPUs (AMD EPYC).", "r²SCAN+rVV10 relaxation of a random cell of 256 atoms in our DFT code, 12 runs (256 atoms): 140 to 280 s each on 32 vCPUs (AMD EPYC, Intel Xeon).", "HSE06 levels of a random cell of 256 atoms in our DFT code, 12 runs (256 atoms): 11 to 18 s each on one H200."]}